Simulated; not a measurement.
{"formula": "YbPO4", "space_group": "I4_1/amd", "property": "a first look at the phonon spectrum and its stability", "method": {"name": "harmonic phonons in a learned potential, starting from the crystal as relaxed in r²SCAN", "program": "the learned potential PET-OMat", "settings": {"potential": "PET-OMat"}, "run_in": "PET-OMat", "by_quantity": ["standard entropy: PET-OMat, harmonic, on a structure that the potential relaxed and DFT didn't, at 298 K", "heat capacity: PET-OMat, harmonic, at constant volume, on a structure that the potential relaxed and DFT didn't, at 298 K", "highest phonon at Γ without LO–TO splitting: PET-OMat, harmonic, on a structure that the potential relaxed and DFT didn't"], "in_general": "The potential, and not DFT, relaxes the crystal. Force constants come from moving each atom in a supercell. A potential has no electric fields or spins, so the LO–TO splitting is missing. In PET-MAD, 14 of 217 non-magnetic crystals known at room temperature have imaginary modes, and nine in ten of the stable ones' entropies lie within 8% of measured ones (CRC Handbook; Robie and Hemingway, 1995). The potential gives the forces, and no DFT is run. Our own scripts relax the crystal, and find the force constants and frequencies at the calculated wavevectors. phonopy interpolates, and the scripts sum over its modes."}, "notes": ["Dispersion: every mode's frequency in cm⁻¹ along three lines from Γ, in the reciprocal axes of the conventional cell, up to the wave that doubles the primitive cell. A point with * is interpolated."], "values": {"has_no_imaginary_phonon_by_a_learned_potential": true, "lowest_optical_phonon_at_Γ_(negative_if_imaginary)_by_a_learned_potential_in_cm⁻¹": 112, "highest_phonon_at_Γ_without_the_LO_shift_by_a_learned_potential_in_cm⁻¹": 1023, "lowest_phonon_among_the_waves_that_double_the_cell_(negative_if_imaginary)_by_a_learned_potential_in_cm⁻¹": 59, "most_imaginary_phonon_(negative_or_0_if_there_is_none)_by_a_learned_potential_in_cm⁻¹": 0, "top_of_the_phonon_spectrum_by_a_learned_potential_in_cm⁻¹": 1125, "mean_phonon_frequency_by_a_learned_potential_in_cm⁻¹": 460, "ratio_of_the_lowest_phonon_gap's_upper_edge_to_its_lower_(1_if_there_is_no_gap)_by_a_learned_potential": 1.04, "zero-point_energy_by_a_learned_potential_in_meV_per_atom": 85.5, "vibrational_entropy_at_298_K_by_a_learned_potential_in_J/(K·mol_of_atoms)": 17.3, "harmonic_heat_capacity_at_298_K_by_a_learned_potential_in_J/(K·mol_of_atoms)": 16.9}, "structure": {"origin_choice": 2, "cell": {"a": 6.823, "c": 5.974}, "sites": [["Yb", "4a", 0, 0.75, 0.125], ["P", "4b", 0, 0.25, 0.375], ["O", "16h", 0, 0.0738, 0.2138]], "relaxed_in": "r²SCAN", "starting_structure": "a measured one from the Crystallography Open Database"}, "notes_on_the_results": {"notes": ["Harmonic phonons in the learned potential PET-OMat, which learned PBE, from moving each atom in a supercell at least 11 Å across. The potential itself relaxed the crystal, to 11.69 Å³ per atom, and every value here is for that structure, which DFT didn't relax. The potential has no electric fields, so a polar insulator's LO–TO splitting is missing, and the top of its spectrum may be too low. PET-OMat takes no spins as input, and learned mostly from parallel ones. PET-OMat learned Yb at one fixed valence.", "Stability: no mode is imaginary at the wavevectors that were calculated, and the interpolation finds none between them, though it can miss a weak instability to a uniform strain.", "At Γ the optical modes are at 112, 123 (×2), 132, 171 (×2), 188 (×2), 229, 246, 281 (×2), 303, 309, 325 (×2), 400, 464, 490 (×2), 537, 551 (×2), 605, 632, 944, 950 (×2), 960, 980 (×2), 1021 and 1023 cm⁻¹. The whole spectrum's top is 1125 cm⁻¹.", "On the zone's boundary, where a wave doubles the cell, the lowest mode at each point is 59 cm⁻¹ at q = (0, 0, 1), 77 cm⁻¹ at q = (1/2, 0, 1/2) and 99 cm⁻¹ at q = (1/2, 1/2, 0). The softest has 78% of its kinetic energy on Yb and 15% on O, and moves the atoms mostly perpendicular to c. Yb moves furthest. Here q is in the reciprocal axes of the conventional cell.", "Branches, with each element's share of their kinetic energy: 12 from 0 to 237 cm⁻¹ (47% Yb, 44% O); 8 from 246 to 400 cm⁻¹ (84% O, 12% P); 6 from 458 to 555 cm⁻¹ (83% O, 16% P); 2 from 605 to 657 cm⁻¹ (72% O, 27% P); 8 from 936 to 1125 cm⁻¹ (69% O, 31% P). The widest gap between them spans 279 cm⁻¹. The lowest gap runs from 237 to 246 cm⁻¹, and the frequency of its upper edge is 1.04 times that of its lower edge.", "The mean frequency is 460 cm⁻¹. By element it is 135 for Yb, 627 for P and 499 for O. At 298 K the root-mean-square displacement along one axis, averaged over all directions, is 0.062 Å for Yb, 0.060 Å for P and 0.083 Å for O.", "The zero-point energy is 85.5 meV per atom, and the vibrational free energy, with it, is 61 meV per atom at 298 K, −16 at 600 K and −170 at 1000 K. At 298 K the entropy is 17.3 and the heat capacity at constant volume 16.9 J/(K·mol of atoms), which is 68% of 3R. These leave out anharmonicity, thermal expansion and any part of the electrons or spins.", "Along (ζ, 0, 0), ζ = 0: 0 (×3), 112, 123 (×2), 132, 171 (×2), 188 (×2), 229, 246, 281 (×2), 303, 309, 325 (×2), 400, 464, 490 (×2), 537, 551 (×2), 605, 632, 944, 950 (×2), 960, 980 (×2), 1021, 1023; ζ = 1/2*: 53, 86, 115, 124, 127, 128, 164, 174, 195, 196, 218, 222, 258, 267, 283, 292, 298, 311, 336, 376, 489, 491, 516, 524, 534, 553, 618, 629, 940, 941, 950, 991, 994, 1000, 1042, 1046; ζ = 1: 59 (×2), 113 (×2), 137 (×2), 185 (×2), 206 (×2), 211 (×2), 272 (×2), 287 (×2), 302 (×2), 345 (×2), 489 (×2), 506 (×2), 555 (×2), 625 (×2), 942 (×2), 946 (×2), 998 (×2), 1067 (×2).", "Along (ζ, ζ, 0), ζ = 0: as above; ζ = 1/4*: 66, 70, 91, 111, 121, 140, 148, 180, 182, 186, 223, 223, 251, 279, 281, 289, 298, 321, 332, 387, 478, 502, 508, 528, 536, 549, 614, 630, 939, 940, 953, 975, 1004, 1021, 1022, 1024; ζ = 1/2: 99 (×2), 113 (×2), 134 (×2), 177 (×2), 203 (×2), 214 (×2), 266 (×2), 293 (×2), 297 (×2), 357 (×2), 505 (×2), 518 (×2), 536 (×2), 623 (×2), 944 (×2), 963 (×2), 1024 (×2), 1044 (×2).", "Along (0, 0, ζ), ζ = 0: as above; ζ = 1/2*: 68 (×2), 104 (×2), 143, 145, 159 (×2), 167, 195 (×2), 237, 283 (×2), 283, 285, 322, 336 (×2), 376, 462, 498 (×2), 505, 541 (×2), 633, 656, 942, 949 (×2), 952, 977 (×2), 1005, 1118; ζ = 1: 59 (×2), 113 (×2), 137 (×2), 185 (×2), 206 (×2), 211 (×2), 272 (×2), 287 (×2), 302 (×2), 345 (×2), 489 (×2), 506 (×2), 555 (×2), 625 (×2), 942 (×2), 946 (×2), 998 (×2), 1067 (×2)."]}, "run_times": {"this_calculation": ["The learned potential PET-OMat, relaxation, and finite-displacement phonons in a supercell (96 atoms, 72 displacements): 35 s on 4 vCPUs (AMD EPYC).", "phonopy, phonon spectrum and thermal properties from given force constants (12 atoms): 2 s on 4 vCPUs (AMD EPYC).", "phonopy, phonon dispersion from given force constants (12 atoms): 2 s on 4 vCPUs (AMD EPYC).", "Together these used 2.6 vCPU-minutes."]}}